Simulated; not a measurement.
{"title": "H₂O breaking the Si–N back bond of (*NH)₂(*O)SiF, on amorphous Si₂N₂O with 1.7 NH₂, 3.4 OH and 3.4 NH per nm², at site 1", "sort": "cleavage of a back bond", "process": "chemical etching, by neutral molecules or atoms in a vacuum, with no ions, light or solvent", "equation": "(*NH)₂(*O)SiF + H₂O(g) → (*NH)(*O)SiF(OH) + *NH₂", "notation": "A star marks an atom that is bound to the rest of the solid, a dot a dangling bond, and (g) one molecule or atom in the gas.", "surface": "amorphous Si₂N₂O with 1.7 NH₂, 3.4 OH and 3.4 NH per nm². On the reacting Si atom, F took the place of OH. The values are those of this slab's site 1 alone, and a glass's other sites can differ widely, even with the same formula.", "molecules": ["H₂O, water"], "series": [{"series": "A molecule breaks one of a surface atom's bonds (the proton's relay: none; the surface: amorphous Si₂N₂O with 1.7 NH₂, 3.4 OH and 3.4 NH per nm²; the site: 1; the bond: to *NH (a back bond); the atom's end groups: F; the atom's bonds to the solid: 3)", "what_changes": "the etchant", "here": "H₂O"}, {"series": "A molecule breaks one of a surface atom's bonds (the etchant: H₂O; the proton's relay: none; the surface: amorphous Si₂N₂O with 1.7 NH₂, 3.4 OH and 3.4 NH per nm²; the site: 1; the atom's end groups: F; the atom's bonds to the solid: 3; the kind of bond: one to the solid)", "what_changes": "the bond", "here": "to *NH (a back bond)"}, {"series": "A molecule breaks one of a surface atom's bonds (the etchant: H₂O; the proton's relay: none; the surface: amorphous Si₂N₂O with 1.7 NH₂, 3.4 OH and 3.4 NH per nm²; the site: 1; the bond: to *NH (a back bond); the atom's bonds to the solid: 3)", "what_changes": "the atom's end groups", "here": "F"}, {"series": "A molecule breaks one of a surface atom's bonds (the etchant: H₂O; the proton's relay: none; the atom's end groups: F; the atom's bonds to the solid: 3; the kind of bond: one to the solid)", "what_changes": "the surface and its site, and where an atom has unlike bonds the one that breaks", "here": "amorphous Si₂N₂O with 1.7 NH₂, 3.4 OH and 3.4 NH per nm²; site 1; (*NH)₂(*O)SiF; bond to *NH (a back bond)"}, {"series": "A molecule breaks one of a surface atom's bonds (the etchant: H₂O; the proton's relay: none; the surface: amorphous Si₂N₂O with 1.7 NH₂, 3.4 OH and 3.4 NH per nm²; the site: 1; the atom's end groups at first: F; the kind of bond: one to the solid; the earlier steps' gas: HF)", "what_changes": "the number of earlier steps on that atom, and where an atom has unlike bonds the one that breaks", "here": "0, (*NH)₂(*O)SiF, bond to *NH (a back bond)"}], "method": {"slab": "The slab was cut from a glass that learned NEP potentials quenched from the melt, and that r²SCAN+rVV10 relaxed to zero stress. Its lower part is held, and the cut bonds there are capped with H. The learned PET-MAD-S 1.6 annealed both the glass and the slab's top, and r²SCAN+rVV10 then chose among several forms. For this record DFT relaxed all but the 43 held atoms of the slab's 114 (Si₃₅N₃₈H₂₃O₁₇F), in a periodic cell of 10.92 by 10.79 Å at 90° (1.18 nm²) that is 25 Å high. The cell's sides and the held atoms' places were set beforehand, with our DFT code, another plane-wave PAW code.", "dft": "Plane-wave PAW DFT in VASP 6.6.1, with a cutoff of 500 eV, the Γ point alone, Gaussian smearing of 0.01 eV and a dipole correction. Each gas is one molecule in a box, at the same cutoff. The PAW datasets are VASP's F_GW_new, H_GW, N_GW_new, O_GW_new and Si, whose projectors are applied in real space on slabs. Structures were converged on r²SCAN+rVV10's own forces, to 0.03 eV/Å unless a doubt says otherwise, by our optimiser, in which a learned potential only chooses the next point. Each energy is then a single point from a fresh start, with its total moment held at a whole number. Where a closed shell on a slab had orbitals that polarise easily, or a narrow gap, a start with opposed moments was tried too, and a triplet if that won, if the gap was narrow or, in r²SCAN+rVV10, if one atom had filled and empty levels close together. A molecule with a small gap was tried at other total moments. Other methods began from r²SCAN+rVV10's moments, and on a slab kept an open shell's total. The lowest state is given, and that search can miss a lower one. The values in HSE06-D3(BJ), rev-vdW-DF2 and RPBE are such single points on r²SCAN+rVV10's structures, and not those methods' own minima or saddles. RPBE has no dispersion term, so can put a state that dispersion binds, as it does a large adsorbed molecule, far too high. Short launches in RPBE start each run, seed its spins, and print the charges of r²SCAN+rVV10's orbitals, which they then hold still. Their energies and forces, of which VASP can warn, aren't used. HSE06's exact exchange is on VASP's coarser grid (PRECFOCK = Fast), which by an estimate puts about 1% of such cases off by 0.02 to 0.05 eV, or over 10% of a small value.", "search": "Paths were searched with the potential PET-MAD (PET-MAD-S 1.6, learned from r²SCAN without spin), with D3(BJ) added. From 2 choices of reacting atoms it relaxed 162 poses with the bonds half made, tried to climb from 12 of them to saddles, and drove the bonds from 16 other starts, and found 28 paths, repeats included. 3 of the lowest paths were then tried in DFT. The record gives one that runs downhill from the gas if there is one, and otherwise the lowest, preferring those without side reactions. Each saddle has a negative curvature in DFT, and was followed down on both sides. A lower path, or another reaction altogether, may exist. Any barrier between the gas and the path's start wasn't searched for in DFT. Beside those counts, a second search from 26 new starts, with another learned potential, offered DFT one further path. The lowest product was also sought by a second search, from new starts.", "zero_point_terms": "They are harmonic, from the vibrations of 11 atoms at and around the reacting bonds, with all the others held. DFT's are from central differences of 0.03 Å, which soften the turning of an X–H, so that a free H₂'s or HF's reads up to about 200i cm⁻¹. "}, "known_errors": ["Where 17 saddles from the same search were set against experiments, mostly for small molecules on silicon and metals, r²SCAN+rVV10's energy from the gas was off by 0.38 eV on average (70% of their mean size), and too low in 16. Against seven measured activation energies of eliminations from silanes, halodisilanes and germanes in the gas, r²SCAN+rVV10 with zero-point terms was off by 0.18 eV on average (8%), and missed our mark on the changes between like reactions (0.28 eV off, or about 100% of their mean size). On those molecules ωB97M-V (7%) and CCSD(T) (5%) met our marks. The highest step of one atom's removal didn't predict the measured activation energies of eight whole etches of Si and SiO₂, and missed our mark. Three of those, all by halogens or their atoms, had a stage for which no path to a stable product was found, and the other five were off by 0.8 eV on average (about 80%). These checks, and any counts of repeated searches, are from calculations in our DFT code, another code. The quickest 26 of 28 steps that were searched afresh in both codes had the same sort of outcome, though in one a search found only a part of the path. Their r²SCAN+rVV10 barriers and other energies differed by a mean 0.018 eV (under 2%), and by at most 0.05 eV but for two reaction energies (0.13 and 0.28 eV), whose searches probably found different products. The other 2 weren't compared.", "In a random 44 steps with a whole barrier, a harder search from another seed moved that by a mean 0.04 eV (3%), and lowered no highest saddle by over 0.05 eV, but in two it found only a barrier 0.3 or 0.5 eV (5 or 48%) higher. Of eight with a partial or stray path, it lowered one by 1.05 eV (75% of those barriers' mean). Of 11 with no barrier, it gave a saddle in one. ", "Energies are electronic ones, extrapolated to no smearing, with no zero-point, thermal or entropy terms and no spin–orbit coupling. They hold for this slab and coverage, and the slab's size wasn't varied for this case."], "doubts": ["This is one patch of 1.2 nm² of one glass, whose sites differ from each other and from other patches'. Its top has tetrahedra that share an edge, which may be unusually reactive."], "reacting_bonds": {"mechanism_searched": "The reacting Si atom gains OH, and the N atom from which it parts gains H.", "site_and_mechanism": "directly", "bonds_to_form": ["Si82–O115", "N81–H116"], "bonds_to_break": ["O115–H116", "Si82–N81"]}, "outcome": "One saddle was found on the path.", "values": [{"quantity": "barrier", "definition": "The energy of the saddle less that of the adsorbed complex. The path itself starts 0.20 eV above the latter, and no barrier between those two was calculated.", "eV": {"HSE06-D3(BJ)": 1.45, "rev-vdW-DF2": 1.28, "RPBE": 1.33}, "zero_point_term_to_add_eV": {"r²SCAN+rVV10": -0.09}}, {"quantity": "saddle's energy from the gas", "definition": "The energy of the saddle less that of the reactants apart. It's negative where the saddle lies below the gas's level.", "eV": {"r²SCAN+rVV10": 0.81, "HSE06-D3(BJ)": 0.92, "rev-vdW-DF2": 0.79, "RPBE": 1.27}, "agreement": "The slab's 3 methods with dispersion agree on the sign, and span 0.13 eV, or 16% of r²SCAN+rVV10's value. RPBE, without dispersion, has the same sign as r²SCAN+rVV10.", "zero_point_term_to_add_eV": {"r²SCAN+rVV10": 0.02}}, {"quantity": "reverse barrier", "definition": "The energy of the saddle less that of the path's end.", "eV": {"r²SCAN+rVV10": 1.89, "HSE06-D3(BJ)": 1.83, "rev-vdW-DF2": 1.69, "RPBE": 1.62}, "agreement": "The slab's 3 methods with dispersion span 0.20 eV, or 11% of r²SCAN+rVV10's value.", "zero_point_term_to_add_eV": {"r²SCAN+rVV10": -0.08}}, {"quantity": "adsorption energy"}, {"quantity": "reaction energy", "definition": "The energy of the path's end less that of the reactants apart. It's negative where the step releases energy. The product is the minimum in which this path ends, and may not be the lowest.", "eV": {"r²SCAN+rVV10": -1.07, "HSE06-D3(BJ)": -0.91, "rev-vdW-DF2": -0.9, "RPBE": -0.35}, "agreement": "The slab's 3 methods with dispersion agree on the sign, and span 0.17 eV, or 16% of r²SCAN+rVV10's value. RPBE, without dispersion, has the same sign as r²SCAN+rVV10.", "zero_point_term_to_add_eV": {"r²SCAN+rVV10": 0.11}}], "notes": ["A separate search over sites and conformers found no product of this equation alone that lies more than 0.05 eV below this path's."], "states": {"about": "All of these are r²SCAN+rVV10's, unless a key names another method. An atom's number is its place in the cell, and a bonded neighbour is any atom within about 1.3 times the sum of the covalent radii, which at a saddle can be a mere contact. Energies count from the surface before the step, with any arriving gas far away. An imaginary wavenumber is from DFT's curvature along a direction that the optimiser's model gave, so its size is roughly a lower limit. Stiff vibrations are the harmonic ones above 1300 cm⁻¹, of the atoms around the reacting bonds alone. A slab's gap and edges are those of the whole thin slab at its k-points, surface states and underside included, so they aren't the material's own. Where a molecule has no bound empty level, its LUMO is a state of its box. The dipole is the whole cell's, and is positive where its positive end is on top. Bader's charges are from VASP's smooth valence density, in basins that critic2 found, and in tests lay up to 0.23 e from those of our DFT code (about 6% of Si's, and 10% of H's). ", "in_order": [{"state": "the surface before the step", "is": "a minimum", "lengths_Å": {"Si82–N81": 1.71}, "stiff_vibrations_per_cm": [3520, 3564], "bonded_neighbours_Å": {"N81": "H101 1.01, Si82 1.71, Si63 1.72", "Si82": "F114 1.59, O69 1.64, N85 1.69, N81 1.71"}, "bader_charges_e": {"N81": -2.03, "Si82": 3.19}, "gap_eV": {"r²SCAN+rVV10": 4.44, "HSE06-D3(BJ)": 5.19}, "band_edges_from_the_vacuum_eV": {"r²SCAN+rVV10": {"highest_filled": -5.53, "lowest_empty": -1.09}, "HSE06-D3(BJ)": {"highest_filled": -6.2, "lowest_empty": -1.01}}, "dipole_e_Å": -0.07, "angles_deg": {"Si82–N81–Si63": 119}}, {"state": "the arriving gas", "is": "a molecule of H₂O", "lengths_Å": {"O115–H116": 0.96}, "stiff_vibrations_per_cm": [1629, 3778, 3882], "bonded_neighbours_Å": {"O115": "H116 0.96, H117 0.96", "H116": "O115 0.96"}, "bader_charges_e": {"O115": -1.25, "H116": 0.62}, "homo_lumo_gap_eV": {"r²SCAN+rVV10": 7.19, "HSE06-D3(BJ)": 7.95}}, {"state": "the adsorbed complex", "is": "a minimum off the path, the lowest that was found with the gas whole, which may lie at another site", "lengths_Å": {"O115–H116": 0.97, "O115–H108": 1.86, "H117–O102": 1.87}, "stiff_vibrations_per_cm": [1675, 3511, 3548, 3560, 3600], "bonded_neighbours_Å": {"O102": "H103 0.97, Si73 1.64", "H108": "N106 1.02", "O115": "H116 0.97, H117 0.97", "H116": "O115 0.97", "H117": "O115 0.97"}, "bader_charges_e": {"O102": -1.49, "H108": 0.53, "O115": -1.31, "H116": 0.62, "H117": 0.66, "sum over the atoms from the gas": -0.03}, "gap_eV": {"r²SCAN+rVV10": 4.48, "HSE06-D3(BJ)": 5.27}, "dipole_e_Å": -0.33}, {"state": "the path's start", "is": "a minimum", "energy_eV": -0.39, "lengths_Å": {"Si82–O115": 3.36, "N81–H116": 1.95, "O115–H116": 0.98, "Si82–N81": 1.72}}, {"state": "the saddle", "is": "a saddle", "energy_eV": 0.81, "lengths_Å": {"Si82–O115": 2.02, "N81–H116": 1.22, "O115–H116": 1.29, "Si82–N81": 1.84}, "angles_deg": {"H116–O115–Si82": 71, "N81–Si82–O115": 74, "O115–H116–N81": 135, "Si82–N81–H116": 80}, "imaginary_wavenumber_per_cm": 990, "stiff_vibrations_per_cm": [1598, 1798, 3324, 3487, 3787], "bonded_neighbours_Å": {"N81": "H101 1.02, H116 1.22, Si63 1.76, Si82 1.84", "Si82": "F114 1.60, N85 1.70, N81 1.84, O69 1.71, O115 2.02", "O115": "H117 0.96, Si82 2.02", "H116": "N81 1.22"}, "bader_charges_e": {"N81": -1.94, "Si82": 3.18, "O115": -1.33, "H116": 0.56, "sum over the atoms from the gas": -0.15}, "gap_eV": {"r²SCAN+rVV10": 4.43, "HSE06-D3(BJ)": 5.21}, "dipole_e_Å": -0.11}, {"state": "the path's end", "is": "a minimum", "energy_eV": -1.07, "lengths_Å": {"Si82–O115": 1.62, "N81–H116": 1.01, "O115–H116": 2.42, "Si82–N81": 3.35}, "stiff_vibrations_per_cm": [1538, 3508, 3555, 3680, 3685], "bonded_neighbours_Å": {"N81": "H101 1.00, H116 1.01, Si63 1.70", "Si82": "F114 1.60, O115 1.62, O69 1.63, N85 1.69", "O115": "H117 0.97, Si82 1.62", "H116": "N81 1.01"}, "bader_charges_e": {"N81": -1.69, "Si82": 3.22, "O115": -1.51, "H116": 0.45, "sum over the atoms from the gas": -0.37}, "gap_eV": {"r²SCAN+rVV10": 4.46, "HSE06-D3(BJ)": 5.21}, "dipole_e_Å": -0.08}]}, "structures": {"about": "Positions in Å of the reacting groups and the atoms that hold them, with the vacuum along +z. The minima and saddles are r²SCAN+rVV10's. The slab is periodic in its plane, so two bonded atoms may be printed a cell apart.", "the path's start": "Si63 -0.19 5.08 13.70; O69 3.22 4.82 14.12; N81 0.62 4.56 15.15; Si82 2.25 5.05 15.42; N85 2.33 6.69 15.79; H101 0.42 3.59 15.39; F114 2.76 4.20 16.67; O115 -0.09 5.71 17.74; H116 0.07 5.31 16.86; H117 0.04 4.99 18.36", "the saddle": "Si63 -0.17 5.08 13.66; O69 3.10 4.78 14.23; N81 0.58 4.50 15.15; Si82 2.26 5.02 15.70; N85 2.39 6.71 15.79; H101 0.46 3.48 15.19; F114 3.20 4.11 16.63; O115 1.07 5.13 17.32; H116 0.34 4.83 16.29; H117 1.17 4.39 17.92", "the path's end": "Si63 -0.30 5.04 13.73; O69 3.46 4.90 14.15; N81 0.11 4.56 15.31; Si82 3.35 5.27 15.73; N85 2.37 6.65 15.85; H101 0.17 3.60 15.61; F114 4.82 5.60 16.29; O115 2.77 4.11 16.70; H116 0.75 5.14 15.83; H117 3.17 3.24 16.55"}, "run_times": ["r²SCAN+rVV10 relaxation in VASP, with the learned potential PET-MAD choosing the steps (114 atoms): 455 s on 16 vCPUs (AMD EPYC).", "r²SCAN+rVV10 single point in VASP, after a rough start in RPBE, 13 runs (114 to 117 atoms): 174 to 323 s each on 32 vCPUs (AMD EPYC, Intel Xeon).", "search for the lowest product with the learned potential PET-MAD and D3(BJ) (117 atoms): 918 s on 16 vCPUs (AMD EPYC).", "search for the step's paths with the learned potential PET-MAD and D3(BJ) (117 atoms): 3,426 s on 16 vCPUs (AMD EPYC).", "starts for a second search with the learned potential PET-MAD and D3(BJ) (117 atoms): 471 s on 8 vCPUs (AMD EPYC).", "searches for saddles and their ends with a learned potential, and not DFT (117 atoms): 65 s on one shared H100.", "single points on a second search's paths with the learned potential PET-MAD and D3(BJ) (117 atoms): 56 s on 4 vCPUs (Intel Xeon).", "r²SCAN+rVV10 relaxation in VASP, with the learned potential PET-MAD choosing the steps, 9 runs (114 to 117 atoms): 181 to 687 s each on 32 vCPUs (AMD EPYC, Intel Xeon).", "r²SCAN+rVV10 relaxation of a molecule in VASP, with the learned potential PET-MAD choosing the steps (3 atoms): 79 s on 8 vCPUs (AMD EPYC).", "r²SCAN+rVV10 single point of a molecule in VASP, after a rough start in RPBE (3 atoms): 91 s on 8 vCPUs (AMD EPYC).", "r²SCAN+rVV10 search for saddles and their ends in VASP, with the learned potential PET-MAD choosing the steps (117 atoms): 3,442 s on 32 vCPUs (AMD EPYC).", "first guesses at the step's saddles with the learned potential PET-MAD and D3(BJ) (117 atoms): 407 s on 16 vCPUs (AMD EPYC).", "relaxations with a learned potential, and not DFT (117 atoms): 41 s on one shared H100.", "checks of the proposed structures with the learned potential PET-MAD and D3(BJ) (117 atoms): 32 s on 8 vCPUs (AMD EPYC).", "rev-vdW-DF2 single point of a molecule in VASP, after a rough start in RPBE (3 atoms): 38 s on 8 vCPUs (Intel Xeon).", "RPBE single point of a molecule in VASP, after a rough start in RPBE (3 atoms): 19 s on 8 vCPUs (Intel Xeon).", "HSE06-D3(BJ) single point of a molecule in VASP, after a rough start in RPBE (3 atoms): 25 s on 8 vCPUs (Intel Xeon).", "rev-vdW-DF2 single point in VASP, after a rough start in RPBE, 4 runs (114 to 117 atoms): 133 to 171 s each on 16 vCPUs (AMD EPYC, Intel Xeon).", "RPBE single point in VASP, after a rough start in RPBE, 4 runs (114 to 117 atoms): 91 to 120 s each on 16 vCPUs (AMD EPYC, Intel Xeon).", "HSE06-D3(BJ) single point in VASP, after a rough start in RPBE, 4 runs (114 to 117 atoms): 248 to 495 s each on 32 vCPUs (AMD EPYC, Intel Xeon).", "r²SCAN+rVV10 force constants by finite differences in VASP, 4 runs (114 to 117 atoms): 2,555 to 4,437 s each on 32 vCPUs (AMD EPYC, Intel Xeon).", "r²SCAN+rVV10 force constants by finite differences in VASP (3 atoms): 425 s on 8 vCPUs (Intel Xeon)."]}